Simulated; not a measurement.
{"formula": "TiTaB2", "space_group": "Amm2", "property": "electric field gradients and quadrupole couplings", "method": {"name": "r²SCAN", "program": "dft", "known_error": "In our tests on 74 crystals, 83 quadrupole couplings of various elements lay typically 10% from the measured ones, and within 25% four times in five, though small ones can be far off."}, "notes": ["The gradients are for atoms at rest. Vzz is the tensor's principal value of largest size. A coupling is the size of eQVzz/h, for the isotope's tabulated quadrupole moment Q (Stone, IAEA, INDC(NDS)-0833, 2021). A site's number counts its element's sites in the structure's order.", "Spin–orbit coupling is left out, which can move the gradients at and beside Ta. In our tests it moved some heavy elements' by next to nothing, and Bi's in Bi₂Se₃ by over half."], "caution": "Some of these results are doubtful; see the notes after them.", "values": {"sites": {"Ti": {"Vzz_1e21_V_per_m2": 1.49, "asymmetry": 0.67, "isotope": "49Ti", "quadrupole_coupling_size_MHz": 8.87, "highest_NQR_line_MHz": 1.81}, "Ta": {"Vzz_1e21_V_per_m2": -8.84, "asymmetry": 0.97, "isotope": "181Ta", "quadrupole_coupling_size_MHz": 678, "highest_NQR_line_MHz": 131}, "B1": {"Vzz_1e21_V_per_m2": -0.24, "asymmetry": 0.09, "Vzz_axis": "along b", "isotope": "11B", "quadrupole_coupling_size_MHz": 0.234, "highest_NQR_line_MHz": 0.117}, "B2": {"Vzz_1e21_V_per_m2": 0.25, "asymmetry": 0.84, "Vzz_axis": "along a", "isotope": "11B", "quadrupole_coupling_size_MHz": 0.246, "highest_NQR_line_MHz": 0.137}}}, "structure": {"cell": {"a": 3.085, "b": 3.274, "c": 8.609}, "sites": [["Ti", "2a", 0, 0, 0], ["Ta", "2b", 0.5, 0, 0.2909], ["B", "2a", 0, 0, 0.7023], ["B", "2b", 0.5, 0, 0.5853]], "relaxed_in": "r²SCAN", "starting_structure": "a calculated one from the Open Quantum Materials Database"}, "ground_state": {"method": "r²SCAN", "program": "dft", "energy_above_hull_meV_per_atom": 0, "magnetic_order": "none"}, "notes_on_the_results": {"notes": ["By Löwdin's projections, B1's p orbital along the axis of Vzz holds 0.96 electrons, and the two across it 0.89 each on average; B2's p orbital along the axis of Vzz holds 0.83 electrons, and the two across it 0.95 each on average. These counts move charge from anions to cations, so they compare only between sites with like neighbours, and to about 0.03 electron. In our tests an imbalance of under 0.2 electron followed the gradient poorly.", "At Ti and Ta, a coarser mesh of k-points may change the gradient by up to a quarter, or by 0.04 × 10²¹ V/m² where it is small.", "Where the asymmetry is near 1, Vzz's sign and axis say little."]}, "run_times": {"this_property": ["r²SCAN single point with electric field gradients, 2 runs (4 atoms): 12 s (9,000 k-points) and 27 s (23,322 k-points) on 16 vCPUs (AMD EPYC).", "r²SCAN single point (4 atoms, 4,800 k-points): 38 s on 4 vCPUs (AMD EPYC).", "Together these used 13 vCPU-minutes."]}}